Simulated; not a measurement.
{"formula": "LiPb2BiO4", "space_group": "Pmmn", "property": "refractive index and optical absorption", "method": {"name": "r²SCAN+rVV10 by independent particles, moved to HSE06's gap, without excitons, local fields, phonons or spin–orbit coupling", "program": "dft", "known_error": "In our tests on 54 crystals with direct gaps over 1.2 eV, it missed the refractive index measured below the gap by 3% on average, while Abbe numbers were about a quarter too high, and absorption near the edge was often only half the measured."}, "notes": ["Local fields would lower the index and the absorption most for light polarised perpendicular to its layers. In our tests on four layered semiconductors, that index less the one within the layers was 0.2 to 0.6 too high, so a large birefringence may be half the real one, and a small one many times too small or of the wrong sign. If p, d or f levels of Pb and Bi form a band edge, spin–orbit coupling mixes them, which can brighten a weak or forbidden transition, though not one that parity forbids, and can shrink the spread between polarisations.", "The onsets share the error of HSE06's gap. In our tests on 150 semiconductors to which it gave 1 to 4 eV, HSE06 missed the measured gap by 0.3 eV on average, and was up to about 1 eV too narrow in ionic ones.", "The remaining notes are on the crystal's structure and ground state.", "Without spin–orbit coupling, a wide gap in r²SCAN+rVV10 of an oxide of Bi is typically within about 10% of the measured edge of absorption."], "structure": {"origin_choice": 2, "cell": {"a": 4.288, "b": 7.246, "c": 9.704}, "sites": [["Li", "2a", 0.25, 0.25, 0.197], ["Pb", "4e", 0.25, 0.0116, 0.6675], ["Bi", "2b", 0.25, 0.75, 0.0904], ["O", "2a", 0.25, 0.25, 0.8369], ["O", "2b", 0.25, 0.75, 0.7767], ["O", "4e", 0.25, 0.5215, 0.2264]], "relaxed_in": "r²SCAN+rVV10", "starting_structure": "a calculated one from the Alexandria database"}, "values": {"refractive_index_at_long_wavelengths": 2.22, "electronic_permittivity": 4.91, "refractive_index_at_589_nm": 2.34, "refractive_index_at_589_nm_by_polarisation": {"along a": 2.36, "along b": 2.34, "along c": 2.31}, "birefringence_at_long_wavelengths": 0.055, "birefringence_at_589_nm": 0.05, "abbe_number": null, "onset_of_direct_absorption_at_1_per_μm_eV": 2.96, "onset_above_band_gap_eV": 0.33, "onset_of_direct_absorption_at_10_per_μm_eV": 3.82, "direct_absorption_at_589_nm_per_μm": 0, "efficiency_of_an_ideal_solar_cell_0.5_μm_thick_by_direct_absorption_percent": 4.4}, "ground_state": {"method": "r²SCAN+rVV10", "program": "dft", "energy_above_hull_meV_per_atom": 77, "magnetic_order": "none"}, "notes_on_the_results": {"notes": ["Every transition is moved up by 0.56 eV, which makes the least direct gap 2.68 eV, as in HSE06. The band gap in HSE06 is 2.63 eV, and without phonons nothing is absorbed between the two.", "The transition across r²SCAN+rVV10's least direct gap, at Γ, is forbidden or nearly so: its Kane energy 2|p|²/m is under 0.01 eV. The first transition at that point whose mean Kane energy is 1 eV or more lies 1.00 eV higher.", "Some polarisation reaches 1 per μm at 2.93 eV, and at 3.66 eV all of them do, a spread of 0.73 eV. By axis, it is first reached at 3.66 eV along a, 3.25 eV along b and 2.93 eV along c.", "Up to 10 eV, the mean ε₂, smoothed by 0.1 eV, has peaks of 7.2 at 5.0 eV and 5.7 at 6.9 eV.", "The mean index rises by 0.1060 from 656 to 486 nm, for an Abbe number of 12.6, which doesn't count, since the crystal absorbs at or near those wavelengths.", "Sunlight (AM1.5G) offers 4.7 mA/cm² above the band gap of 2.63 eV, of which a film 500 nm thick on a mirror, with no reflection at its front, absorbs 2.1 by direct transitions. With only the radiative loss of a perfect absorber with that gap, a film's efficiency would be 4.4%."]}, "run_times": {"this_property": ["HSE06 single point with band energies (16 atoms, 32 k-points, bands at 1 k-point): 23 s on 16 vCPUs (Intel Xeon).", "r²SCAN+rVV10 single point with independent-particle optics (16 atoms, 60 k-points, 30-point k-mesh for the optics, 130 bands, k·p interpolation between the k-points): 78 s on 4 vCPUs (Intel Xeon).", "r²SCAN+rVV10 single point with independent-particle optics (16 atoms, 60 k-points, 1 k-point for the optics, 26 empty bands): 31 s on 4 vCPUs (Intel Xeon).", "Together these used 13 vCPU-minutes."]}}